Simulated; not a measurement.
{"material": "Nb₂AlC on ZnO(0001)", "family": "contacts to zinc oxide and gallium oxide", "design": {"semiconductor": "ZnO", "face": "(0001)", "contact": "Nb2AlC"}, "name": "Nb₂AlC on ZnO(0001)", "semiconductor": "ZnO", "semiconductor_face": "(0001)", "contact": "Nb2AlC", "contact_structure": "MAX phase", "contact_space_group": "P6_3/mmc", "spin": "none, so any magnetic order is left out", "terminating_element": null, "segregated_element": null, "method": "Periodic cells of alternating semiconductor and contact, each with two interfaces and its own orientation of the contact, which takes the strain. The learned potential PET-MAD chose each cell's endings and arrangement. Our DFT code then relaxed all but the semiconductor's middle in r²SCAN (PAW, 480 eV). A barrier joins r²SCAN's Fermi level to the bulk's HSE06 band edges through the electrostatic potential in that middle, with spin–orbit coupling in the valence edge. It is the named face's, and the interface energy is the mean of that face's and the opposite one's. The interface energy is against the bulk semiconductor and the strained contact, whose strain energy is the learned potential's, at the chemical potentials given, which are in the middle of any range that is left free, and against the pure element for any added atoms. That with no reservoir has each cell at the potentials that favour it least, of those that the two crystals allow. A relaxation has settled once its forces are under 0.12 eV/Å and the next step promises under 0.03 eV, or once they are under 0.35 eV/Å and two steps have gained under 0.03 eV.", "check_against_measurements": {"summary": "This method failed its comparison with measurements on such contacts. Against published electron barriers of 28 contacts on ZnO and β-Ga₂O₃, it was 0.57 eV off (root mean square), and 0.28 eV too low on average. The difference between two contacts was 0.75 eV off, which is worse than the 0.25 eV of predicting none, as it makes barriers vary with the metal far more than measured ones do. Compounds and interface energies are unchecked. That comparison came before the search was made to favour stoichiometric faces, and a rerun of most of its cases was still worse than predicting none. The calculated gaps of ZnO and β-Ga₂O₃ are only 2.50 and 4.19 eV, against a measured 3.35 (as quoted in Allen's thesis, University of Canterbury, 2008) and 4.88 (as quoted by Mock et al., Physical Review B 96, 245205, 2017), so hole barriers are probably too low. So these values are this method's, and aren't known to be a real contact's.", "properties": {}}, "notes": ["on this polar face the barrier is rough, as the potential's slope in the semiconductor's middle is followed in a straight line to the face", "every interface is clean and at 0 K; the search lets the outer 3 to 4 Å of each crystal mix, which for a reactive metal can take up most or all of the contact, as that may be only 11 Å thick", "the search is short and can miss the lowest arrangement, and the barriers have no image lowering or band bending", "the k-mesh is shifted to leave out the zone's centre, so states at a band's very edge aren't sampled; a negative barrier means that the Fermi level lies in the band, and its size is rough", "VASP supplied the band edges' small steps from the k-mesh to the true extrema, and the spin–orbit shift", "in choosing the cells, any more or less O than a stoichiometric face has was priced at whichever end of the semiconductor's range of chemical potentials favours it least", "the search could add or remove outer atoms, so the element that meets the contact needn't be the one that usually ends this face"], "caution": "Some of these results are doubtful; see the notes after them.", "electron_barrier_eV": 0.01, "hole_barrier_eV": 2.49, "hse06_band_gap_eV": 2.5, "interface_energy_J_per_m2": -2.31, "interface_energy_with_no_reservoir_J_per_m2": 1.1, "values_are": "means over the cells", "cells_without_a_result": 0, "barrier_standard_error_eV": 0.27, "barrier_standard_error_is": "from the 0.27 eV by which such a contact's cells usually scatter", "chemical_potentials_against_the_elements_eV": {"Zn": -1.64, "O": -1.64, "Nb": -0.42, "Al": -0.83, "C": -0.83}, "cells": [{"contact_face": "(0001)", "contact_strains_percent": [4.3, 4.3], "area_angstrom2": 27.3, "formula": "C6Al10Nb12O27Zn24", "electron_barrier_eV": 0.01, "hole_barrier_eV": 2.49, "interface_energy_J_per_m2": -2.31, "rough_electron_barrier_at_the_opposite_face_eV": -0.72, "depth_of_the_deepest_atom_whose_bonding_differs_from_the_bulks_angstrom": 5.3, "k_mesh": [6, 6, 1], "largest_force_eV_per_angstrom": 0.271, "relaxation_settled": true, "thickest_mixed_layer_angstrom": 3.5, "contact_atoms": 28, "contact_atoms_over_3.6_angstrom_from_the_semiconductors": 15, "structure_from_the_learned_potential": {"lattice_angstrom": [[0.0, 5.61, 0.0], [-4.858, -2.805, 0.0], [2.165, 2.352, 38.332]], "species": ["Nb", "Nb", "Nb", "Al", "Al", "Al", "O", "O", "O", "Zn", "Zn", "Zn", "O", "O", "O", "Zn", "Zn", "Zn", "O", "O", "O", "Zn", "Zn", "Zn", "O", "O", "O", "Zn", "Zn", "Zn", "O", "O", "O", "Zn", "Zn", "Zn", "O", "O", "O", "Zn", "Zn", "Zn", "O", "O", "O", "Zn", "Zn", "Zn", "Zn", "Zn", "Zn", "O", "Al", "O", "Al", "O", "O", "Al", "Al", "O", "O", "Nb", "Nb", "Nb", "C", "C", "C", "Nb", "Nb", "Nb", "Al", "Al", "Al", "Nb", "Nb", "Nb", "C", "C", "C"], "cartesian_positions_angstrom": [[-1.613, 0.935, -14.723], [-4.851, 0.931, -14.723], [-3.229, 3.739, -14.722], [-1.613, 2.804, -12.669], [-4.852, 2.804, -12.669], [-3.233, -0.001, -12.669], [-1.613, 2.802, -10.842], [0.006, 5.607, -10.842], [-3.233, -0.003, -10.842], [-4.853, -0.938, -10.121], [-3.234, 1.867, -10.121], [-1.614, 4.672, -10.121], [-1.616, 4.674, -8.191], [-3.236, 1.87, -8.191], [0.003, 1.869, -8.191], [-3.236, -0.001, -7.501], [-4.856, 2.804, -7.501], [-1.617, 2.804, -7.501], [-3.239, 0.002, -5.557], [0.0, 0.002, -5.557], [-1.619, 2.806, -5.557], [-0.0, 1.87, -4.886], [-1.62, 4.675, -4.886], [-3.239, 1.87, -4.886], [0.0, 1.87, -2.929], [-1.619, 4.675, -2.929], [-3.239, 1.87, -2.929], [-3.239, 0.0, -2.296], [0.0, 0.0, -2.296], [-1.619, 2.805, -2.296], [-3.239, 0.0, -0.316], [0.0, 0.0, -0.316], [-1.619, 2.805, -0.316], [0.0, 1.87, 0.316], [-1.619, 4.675, 0.316], [-3.239, 1.87, 0.316], [0.0, 1.87, 2.296], [-1.619, 4.675, 2.296], [-3.239, 1.87, 2.296], [-3.239, 0.0, 2.929], [0.0, 0.0, 2.929], [-1.619, 2.805, 2.929], [-3.231, -0.016, 4.918], [-0.03, 0.014, 4.946], [-1.607, 2.815, 4.936], [0.01, 1.897, 5.7], [-1.626, 4.662, 5.702], [-3.25, 1.869, 5.33], [-0.791, 0.472, 7.761], [-1.191, 3.029, 7.919], [-3.29, -0.932, 7.813], [-3.242, 0.006, 9.643], [-2.458, 1.588, 9.8], [-3.616, 2.81, 10.578], [-3.066, -1.093, 10.988], [-1.292, 1.17, 11.18], [-1.363, 4.046, 11.349], [-0.213, -0.238, 11.562], [-0.966, 2.523, 12.326], [-4.004, -0.391, 12.318], [-4.459, 2.456, 13.23], [-4.322, 0.508, 14.485], [-2.712, 3.176, 14.526], [-1.016, 0.498, 14.635], [-2.706, 1.42, 15.715], [-4.299, -1.376, 15.686], [-1.052, 4.171, 15.67], [-2.687, -0.469, 16.81], [-4.303, 2.345, 16.896], [-1.049, 2.368, 16.883], [-1.106, 0.467, 19.058], [-2.684, 3.318, 19.056], [-4.272, 0.456, 19.056], [-2.686, -0.456, 21.239], [-4.307, 2.35, 21.215], [-1.067, 2.349, 21.221], [-2.688, 1.419, 22.415], [-4.31, -1.393, 22.416], [-1.063, 4.218, 22.416]]}, "structure_relaxed_in_r2scan": {"lattice_angstrom": [[0.0, 5.61, 0.0], [-4.858, -2.805, 0.0], [2.199, 2.32, 38.411]], "species": ["Nb", "Nb", "Nb", "Al", "Al", "Al", "O", "O", "O", "Zn", "Zn", "Zn", "O", "O", "O", "Zn", "Zn", "Zn", "O", "O", "O", "Zn", "Zn", "Zn", "O", "O", "O", "Zn", "Zn", "Zn", "O", "O", "O", "Zn", "Zn", "Zn", "O", "O", "O", "Zn", "Zn", "Zn", "O", "O", "O", "Zn", "Zn", "Zn", "Zn", "Zn", "Zn", "O", "Al", "O", "Al", "O", "O", "Al", "Al", "O", "O", "Nb", "Nb", "Nb", "C", "C", "C", "Nb", "Nb", "Nb", "Al", "Al", "Al", "Nb", "Nb", "Nb", "C", "C", "C"], "cartesian_positions_angstrom": [[-1.624, 0.937, -14.76], [-4.863, 0.934, -14.759], [-3.241, 3.742, -14.76], [-1.614, 2.799, -12.685], [-4.851, 2.801, -12.685], [-3.23, -0.003, -12.685], [-1.614, 2.802, -10.855], [0.006, 5.606, -10.855], [-3.233, -0.003, -10.855], [-4.852, -0.939, -10.127], [-3.233, 1.866, -10.126], [-1.614, 4.671, -10.127], [-1.617, 4.673, -8.196], [-3.236, 1.868, -8.195], [0.003, 1.868, -8.196], [-3.236, -0.002, -7.506], [-4.856, 2.803, -7.506], [-1.617, 2.803, -7.506], [-3.237, -0.001, -5.554], [0.002, -0.001, -5.554], [-1.618, 2.804, -5.554], [0.002, 1.869, -4.894], [-1.618, 4.674, -4.894], [-3.237, 1.869, -4.894], [0.0, 1.87, -2.929], [-1.619, 4.675, -2.929], [-3.239, 1.87, -2.929], [-3.239, 0.0, -2.296], [0.0, 0.0, -2.296], [-1.619, 2.805, -2.296], [-3.239, 0.0, -0.316], [0.0, 0.0, -0.316], [-1.619, 2.805, -0.316], [0.0, 1.87, 0.316], [-1.619, 4.675, 0.316], [-3.239, 1.87, 0.316], [0.0, 1.87, 2.296], [-1.619, 4.675, 2.296], [-3.239, 1.87, 2.296], [-3.239, 0.0, 2.929], [0.0, 0.0, 2.929], [-1.619, 2.805, 2.929], [-3.279, 0.06, 4.913], [-0.068, 0.068, 4.928], [-1.667, 2.875, 4.891], [-0.04, 1.972, 5.7], [-1.683, 4.716, 5.661], [-3.286, 1.94, 5.425], [-0.399, 0.117, 7.71], [-1.185, 2.689, 7.873], [-3.186, -1.17, 7.858], [-3.134, -0.054, 9.614], [-2.39, 1.562, 9.783], [-3.52, 2.772, 10.664], [-2.999, -1.108, 11.004], [-1.243, 1.129, 11.191], [-1.297, 4.033, 11.364], [-0.149, -0.259, 11.583], [-0.92, 2.508, 12.297], [-3.985, -0.408, 12.31], [-4.425, 2.42, 13.26], [-4.228, 0.45, 14.515], [-2.655, 3.178, 14.574], [-1.002, 0.42, 14.644], [-2.669, 1.397, 15.74], [-4.289, -1.43, 15.704], [-0.985, 4.133, 15.704], [-2.662, -0.496, 16.848], [-4.274, 2.31, 16.93], [-1.024, 2.319, 16.892], [-1.091, 0.442, 19.09], [-2.642, 3.294, 19.091], [-4.253, 0.407, 19.094], [-2.656, -0.486, 21.274], [-4.273, 2.318, 21.248], [-1.036, 2.318, 21.256], [-2.66, 1.389, 22.453], [-4.282, -1.424, 22.453], [-1.036, 4.188, 22.453]]}}], "notes_on_the_results": {"notes": ["in cell 1 one or more of the contact's atoms have at least four O neighbours, as in their oxide, which the mixed layer's thickness can miss; the barrier is that of this reacted interface", "in cell 1 the two interfaces together hold much more O than the semiconductor's formula gives, as the search could add and remove atoms; a real contact with less O to draw on could have another barrier", "at electron barriers under 0.37 eV the Fermi level is inside r²SCAN's own conduction band, whose electrons may hold the barrier up", "in its cell the two crystals have mixed, so the interface isn't abrupt: the barrier there is that of the mixed layer found, and not of the contact's own crystal and face, and the interface energy includes the heat of that reaction, as far as this thin cell and short search let it go", "the search could add or remove atoms at the chemical potentials given, as if from a reservoir, and the interface energy includes what that gained; had the two crystals been their only source, with pure elements left over, the same cells would give 1.10 J/m², or less if those elements reacted in turn"]}, "run_times": ["structure search with the learned potential PET-MAD, 2 runs (79 to 205 atoms): 529 to 1,111 s each on 16 vCPUs (AMD EPYC).", "r²SCAN relaxation in our DFT code (79 atoms): 149 s on 16 vCPUs (AMD EPYC).", "r²SCAN single point in our DFT code (79 atoms): 129 s on 16 vCPUs (AMD EPYC)."]}